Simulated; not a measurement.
{"title": "On α-AlF₃(01-12) with one added AlF₃ unit, one Al atom takes 3 dmae in exchange for the surface's halide", "sort": "ligand exchange", "process": "A model of a step in thermal atomic layer etching. Materials and reagents are varied systematically, so this pair needn't be a known or workable etch.", "surface": "α-AlF₃(01-12) with one added AlF₃ unit. The reacting atom is the added Al. It starts with 5 F as neighbours, of which 1 F is terminal.", "notation": "Each energy is that of its equation's right side less the left, so it's negative where energy is released. What isn't in square brackets is a gas. dmae is 2-dimethylaminoethoxide.", "series": [{"series": "On fluorides and fluorinated surfaces, a metal atom takes 3 dmae in exchange for the surface's halide", "what_changes": "the surface", "here": "α-AlF₃(01-12) with one added AlF₃ unit"}, {"series": "On surfaces of AlF₃, a metal atom takes 3 dmae in exchange for the surface's halide", "what_changes": "the face or the site", "here": "α-AlF₃(01-12) with one added AlF₃ unit"}, {"series": "On α-AlF₃(01-12) with one added AlF₃ unit, one Al atom takes 3 of an anionic ligand in exchange for the surface's halide", "what_changes": "the ligand", "here": "dmae"}, {"series": "On α-AlF₃(01-12) with one added AlF₃ unit, one Al atom takes one dmae after another", "what_changes": "their number", "here": 3}, {"series": "On fluorides and fluorinated surfaces, a metal atom takes as many dmae as its valence", "what_changes": "the surface", "here": "α-AlF₃(01-12) with one added AlF₃ unit"}], "method": {"slab": "The slab was cut from the crystal, at r²SCAN+rVV10's lattice, as a stoichiometric and nonpolar one whose ending the learned potential PET-MAD chose. Both its sides were relaxed in r²SCAN+rVV10 before its lowest atoms were held. One formula unit was then put on top, in the lowest place that the potential found, as a model of a rough surface. For this record DFT relaxed all but the 56 held atoms of the slab's 196 (Al₄₉F₁₄₇), in a periodic cell of 13.87 by 13.87 Å at 88° (1.92 nm²) that is 32.5 Å high.", "dft": "Plane-wave PAW DFT in our DFT code, with a cutoff of 570 eV (around which the plane waves fade out), the Γ point alone, Gaussian smearing of 0.02 eV and a dipole correction. Each gas is one molecule in a box, at the same cutoff. Structures were converged on r²SCAN+rVV10's own forces, to 0.03 eV/Å unless a doubt says otherwise, by our optimiser, in which a learned potential only chooses the next point. Each energy is then a single point with a search for lower electronic states, magnetic ones included. The values in HSE06-D3(BJ), rev-vdW-DF2, RPBE and ωB97M-V are such single points on r²SCAN+rVV10's structures, and not those methods' own minima or saddles. RPBE has no dispersion term, so can put a state that dispersion binds, as it does a large adsorbed molecule, far too high.", "search": "Each changed surface was searched with the potential PET-MAD-S 1.6, learned from r²SCAN without spin, with D3(BJ) added, in 480 to 576 relaxations from random starts, short hot dynamics, ligands placed anew and hops of anions. Only forms in which every ligand is whole and bonded to the reacting atom, and no other metal atom has moved by over 1.6 Å, were counted. Those counts include a deeper search, from new starts and with more moves of anions, for the surface with 2 dmae on its Al atom and 2 F fewer, the surface with 3 dmae on its Al atom and 3 F fewer and the surface without its Al atom and 3 F. The vacancy was also searched without the limit on moves, which gained 0.1 eV at most. More starts were then made from these states' forms and their relatives' (with other ligands, or more or fewer, on this slab or a like one), and most were first relaxed and ranked with a second learned potential. Such a start led DFT to the given form of [the surface with 2 dmae on its Al atom and 2 F fewer]. This record's counts and times leave out that ranking, and the starts that weren't kept. Molecules' shapes and spins were searched with the learned potential OrbMol-v2. DFT relaxed the lowest one or few of each, and its own lowest is given. A lower form may exist.", "crystal": "The bulk crystal is AlF₃ in the space group R-3c, relaxed in r²SCAN+rVV10, with a 5×5×5 mesh of k-points."}, "known_errors": ["This sort missed our check against the temperatures at which chlorosilanes and TiCl₄ begin to etch fluoride powders, which tests only an order. Over 17 cases, the energy of an atom's whole removal from one flat face in r²SCAN+rVV10 put 28 of 38 like pairs (74%) in the measured order, where the mark was 75% and chance gives 50%. Those cases rest on seven slabs, and no other ligand or sort of surface was tested.", "A search with twice the effort and another seed led DFT to a form of one of the changed surfaces over 0.1 eV lower in 11 of 46 repeated cases (by up to 1.33 eV). Those repeats were made without any deeper search. On halides, slabs with 1.5 to 2.1 times the atoms changed 12 cases' energies by 0.076 eV on average (2.1% of their mean size), and by at most 0.22. VASP, on the same structures and where it found the same total moments, changed 26 cases' energies by 0.035 eV on average (1.3% of their mean size), and by at most 0.18. A finer k-mesh changed 24 cases' energies by 0.007 eV on average (0.2% of their mean size), and by at most 0.08.", "With two or more ligands on the atom, one search alone can miss a far lower form. ", "Molecules and crystals passed our check of the changes between like cases, against measured or tabulated enthalpies, which include the vibrations that these energies lack. r²SCAN+rVV10's mean errors, with their shares of the enthalpies' mean size, were 0.17 eV (5%) for 19 sublimations of halides, 0.10 eV (9%) for 13 gaseous dimers and adducts, 0.31 eV (33%) for 9 gas reactions that each exchange two to four F for Cl (half of it from InF₃ alone) and 0.33 eV (35%) for 4 reactions that form gaseous acetylacetonates. In the first two groups its values mostly lie above the enthalpies. On r²SCAN+rVV10's structures the four shares were 4, 8, 50 and 52% in HSE06-D3(BJ); 11, 10, 39 and 46% in rev-vdW-DF2; 43, 42, 41 and 53% in RPBE; 4, 5, 35 and 24% in ωB97M-V.", "Energies are electronic ones, extrapolated to no smearing, with no zero-point, thermal or entropy terms and no spin–orbit coupling. They hold for this slab and coverage, and the slab's size wasn't varied for this case.", "These are differences between minima. No barrier was calculated, nor any decomposition of the ligands, and each gas is the one written molecule, though some would condense or form larger ones."], "values": [{"quantity": "energy to take up the last ligand from its acid", "definition": "[the surface with 2 dmae on its Al atom and 2 F fewer] + Hdmae → [the surface with 3 dmae on its Al atom and 3 F fewer] + HF", "eV": {"r²SCAN+rVV10": 0.0, "HSE06-D3(BJ)": -0.05, "rev-vdW-DF2": 0.01, "RPBE": 0.83, "ωB97M-V": -0.11}, "agreement": "The 4 methods with dispersion lie on both sides of zero, and span 0.12 eV."}, {"quantity": "energy for the atom to leave with its ligands", "definition": "[the surface with 3 dmae on its Al atom and 3 F fewer] → [the surface without its Al atom and 3 F] + Al(dmae)₃", "eV": {"r²SCAN+rVV10": 5.18, "HSE06-D3(BJ)": 4.68, "rev-vdW-DF2": 4.22, "RPBE": 0.63, "ωB97M-V": 5.18}, "agreement": "The 4 methods with dispersion agree on the sign, and span 0.96 eV, or 19% of r²SCAN+rVV10's value. RPBE, without dispersion, has the same sign as r²SCAN+rVV10."}, {"quantity": "energy for the atom to leave as its plain halide", "definition": "[the starting surface] → [the surface without its Al atom and 3 F] + AlF₃", "eV": {"r²SCAN+rVV10": 3.51, "HSE06-D3(BJ)": 3.19, "rev-vdW-DF2": 2.85, "RPBE": 1.82, "ωB97M-V": 3.32}, "agreement": "The 4 methods with dispersion agree on the sign, and span 0.66 eV, or 19% of r²SCAN+rVV10's value. RPBE, without dispersion, has the same sign as r²SCAN+rVV10."}, {"quantity": "energy of the whole removal from this site", "definition": "[the starting surface] + 3 Hdmae → [the surface without its Al atom and 3 F] + Al(dmae)₃ + 3 HF", "eV": {"r²SCAN+rVV10": 3.28, "HSE06-D3(BJ)": 2.99, "rev-vdW-DF2": 2.77, "RPBE": 2.77, "ωB97M-V": 3.01}, "agreement": "The 4 methods with dispersion agree on the sign, and span 0.51 eV, or 16% of r²SCAN+rVV10's value. RPBE, without dispersion, has the same sign as r²SCAN+rVV10."}, {"quantity": "energy of the whole removal from the bulk crystal", "definition": "[one Al atom's share of the bulk crystal] + 3 Hdmae → Al(dmae)₃ + 3 HF", "eV": {"r²SCAN+rVV10": 3.2, "HSE06-D3(BJ)": 2.94, "rev-vdW-DF2": 2.74, "RPBE": 2.77, "ωB97M-V": 2.95}, "agreement": "The 4 methods with dispersion agree on the sign, and span 0.46 eV, or 14% of r²SCAN+rVV10's value. RPBE, without dispersion, has the same sign as r²SCAN+rVV10."}], "states": {"about": "All of these are r²SCAN+rVV10's, unless a key names another method. An atom's number is its place in the cell, and a bonded neighbour is any atom within about 1.3 times the sum of the covalent radii. A slab's gap and edges are those of the whole thin slab at its k-points, surface states and underside included, so they aren't the material's own. Where a molecule has no bound empty level, its LUMO is a state of its box. The dipole is the whole cell's, and is positive where its positive end is on top. Numbers differ from state to state. Positions are those of the reacting atom, its ligands and their bonded neighbours, or of the atoms around a vacancy, with the vacuum along +z.", "each": [{"state": "the starting surface", "formula": "Al₄₉F₁₄₇", "bonded_neighbours_Å": {"Al193": "F195 1.63, F181 1.83, F196 1.84, F194 1.84, F183 1.85"}, "bonds_that_tie_it_to_the_surface_Å": {"Al193": [1.83, 1.84, 1.84, 1.85]}, "bader_charges_e": {"Al193": 2.64}, "gap_eV": {"r²SCAN+rVV10": 6.67, "HSE06-D3(BJ)": 8.11}, "band_edges_from_the_vacuum_eV": {"r²SCAN+rVV10": {"highest_filled": -9.94, "lowest_empty": -3.27}, "HSE06-D3(BJ)": {"highest_filled": -11.13, "lowest_empty": -3.02}}, "dipole_e_Å": 0.18, "positions_Å": "F181 3.50 0.83 16.38; F183 1.04 3.36 16.57; Al193 2.30 2.06 16.99; F194 1.07 0.82 16.41; F195 2.34 2.02 18.61; F196 3.59 3.25 16.41"}, {"state": "the surface with 2 dmae on its Al atom and 2 F fewer", "formula": "Al₄₉C₈H₂₀N₂O₂F₁₄₅", "other_starts_relaxed_by_dft_lie_higher_by_eV": [0.25, 0.25, 0.25, 0.48, 0.74, 0.75, 0.79], "bonded_neighbours_Å": {"Al191": "F193 1.66, F192 1.84, F194 1.89, O195 1.91, O211 1.92"}, "bonds_that_tie_it_to_the_surface_Å": {"Al191": [1.84, 1.89]}, "ligands'_bonds_to_metal_atoms_Å": ["dmae: O195–Al35 1.85, O195–Al191 1.91, N198–Al17 2.13", "dmae: O211–Al45 1.83, O211–Al191 1.92, N214–Al44 2.13"], "rise_from_its_starting_place_Å": -0.07, "bader_charges_e": {"Al191": 2.62, "O195": -1.4, "N198": -1.15, "O211": -1.43, "N214": -1.15, "sum over the ligands": -1.55}, "gap_eV": {"r²SCAN+rVV10": 6.31, "HSE06-D3(BJ)": 7.38}, "dipole_e_Å": 1.97}, {"state": "the surface with 3 dmae on its Al atom and 3 F fewer", "formula": "Al₄₉C₁₂H₃₀N₃O₃F₁₄₄", "other_starts_relaxed_by_dft_lie_higher_by_eV": [0.0, 0.07, 0.18], "bonded_neighbours_Å": {"Al191": "F192 1.67, F193 1.91, O210 1.88, O226 1.92, O194 1.94"}, "bonds_that_tie_it_to_the_surface_Å": {"Al191": [1.91]}, "ligands'_bonds_to_metal_atoms_Å": ["dmae: O194–Al35 1.85, O194–Al191 1.94, N197–Al17 2.13", "dmae: O210–Al47 1.88, O210–Al191 1.88", "dmae: O226–Al45 1.82, O226–Al191 1.92, N229–Al44 2.14"], "rise_from_its_starting_place_Å": -0.05, "bader_charges_e": {"Al191": 2.61, "O194": -1.4, "N197": -1.15, "O210": -1.43, "N213": -1.04, "O226": -1.43, "N229": -1.15, "sum over the ligands": -2.39}, "gap_eV": {"r²SCAN+rVV10": 3.86, "HSE06-D3(BJ)": 4.84}, "band_edges_from_the_vacuum_eV": {"r²SCAN+rVV10": {"highest_filled": -5.2, "lowest_empty": -1.33}, "HSE06-D3(BJ)": {"highest_filled": -5.89, "lowest_empty": -1.05}}, "dipole_e_Å": 2.27, "positions_Å": "Al17 7.37 0.37 14.86; Al35 3.93 0.36 14.76; Al44 0.64 7.28 14.91; Al45 0.56 3.77 14.85; Al47 0.49 0.40 14.81; Al191 2.36 2.16 16.93; F192 2.59 2.32 18.57; F193 3.70 3.39 16.35; O194 3.77 0.89 16.52; C195 5.01 1.24 17.22; C196 5.97 0.07 17.52; N197 7.36 0.30 16.99; C198 7.88 1.56 17.62; C199 8.25 -0.77 17.53; H200 5.52 2.00 16.64; H201 4.70 1.70 18.16; H202 6.07 -0.05 18.60; H203 5.60 -0.88 17.12; H204 7.92 1.40 18.70; H205 7.27 2.42 17.40; H206 8.89 1.73 17.26; H207 9.27 -0.55 17.25; H208 7.93 -1.74 17.18; H209 8.18 -0.75 18.62; O210 1.15 0.78 16.53; C211 0.89 -0.08 17.68; C212 -0.40 0.30 18.37; N213 -0.34 1.61 19.01; C214 -1.66 2.20 19.14; C215 0.30 1.53 20.32; H216 1.74 -0.01 18.36; H217 0.82 -1.11 17.33; H218 -0.66 -0.50 19.09; H219 -1.20 0.32 17.63; H220 -1.57 3.20 19.59; H221 -2.12 2.29 18.16; H222 -2.33 1.61 19.78; H223 0.43 2.53 20.73; H224 -0.29 0.93 21.03; H225 1.29 1.08 20.22; O226 1.10 3.57 16.58; C227 0.75 4.50 17.62; C228 1.48 5.85 17.57; N229 0.76 7.06 17.03; C230 -0.59 7.13 17.67; C231 1.49 8.25 17.59; H232 1.00 4.01 18.56; H233 -0.33 4.62 17.61; H234 2.43 5.75 17.04; H235 1.73 6.10 18.61; H236 -0.47 7.05 18.76; H237 -1.25 6.35 17.31; H238 -1.05 8.09 17.43; H239 1.51 8.16 18.68; H240 2.51 8.26 17.22; H241 0.97 9.16 17.33"}, {"state": "Hdmae", "formula": "C₄H₁₁NO", "bonded_neighbours_Å": {"H1": "O2 0.97"}, "bader_charges_e": {"H1": 0.57, "O2": -1.14, "N5": -1.05}}, {"state": "HF", "formula": "HF", "bonded_neighbours_Å": {"H1": "F2 0.92"}, "bader_charges_e": {"H1": 0.72, "F2": -0.72}}, {"state": "the surface without its Al atom and 3 F", "formula": "Al₄₈F₁₄₄", "bonded_neighbours_Å": {"F180": "Al35 1.66", "F192": "Al45 1.66", "Al45": "F192 1.66, F173 1.84, F169 1.84, F182 1.85, F174 1.86, F168 1.90", "Al34": "F150 1.73, F173 1.76, F149 1.76, F148 1.76, F152 1.76", "Al47": "F146 1.73, F65 1.75, F169 1.76, F145 1.76, F175 1.76", "F182": "Al16 1.76, Al45 1.85", "Al16": "F101 1.73, F102 1.75, F100 1.76, F182 1.76, F103 1.76"}, "gap_eV": {"r²SCAN+rVV10": 6.76, "HSE06-D3(BJ)": 8.2}, "dipole_e_Å": 0.0, "positions_Å": "Al16 -2.95 3.88 14.53; Al34 3.98 3.88 14.53; Al45 0.55 3.86 14.92; Al47 0.38 0.41 14.53; F180 3.59 0.81 16.50; F182 -1.21 4.09 14.41; F192 0.24 4.27 16.49"}, {"state": "Al(dmae)₃", "formula": "AlC₁₂H₃₀N₃O₃", "other_starts_relaxed_by_dft_lie_higher_by_eV": [0.07], "bonded_neighbours_Å": {"Al1": "O2 1.74, O34 1.77, O18 1.77, N21 2.10, N37 2.12"}, "bader_charges_e": {"Al1": 2.56, "O2": -1.41, "N5": -1.04, "O18": -1.38, "N21": -1.16, "O34": -1.37, "N37": -1.16}, "homo_lumo_gap_eV": {"r²SCAN+rVV10": 4.89, "HSE06-D3(BJ)": 5.31}, "positions_Å": "Al1 9.04 9.18 12.34; O2 8.98 8.00 11.05; C3 7.96 7.63 10.19; C4 8.42 7.59 8.74; N5 8.62 8.91 8.14; C6 7.36 9.54 7.80; C7 9.48 8.84 6.97; H8 7.61 6.61 10.42; H9 7.07 8.28 10.29; H10 9.38 7.07 8.72; H11 7.70 7.00 8.13; H12 6.72 9.62 8.68; H13 7.54 10.55 7.42; H14 6.81 8.98 7.03; H15 10.44 8.42 7.25; H16 9.04 8.21 6.17; H17 9.64 9.84 6.57; O18 7.66 10.30 12.38; C19 7.73 11.45 11.60; C20 8.91 11.35 10.62; N21 10.04 10.73 11.35; C22 11.07 10.26 10.41; C23 10.63 11.67 12.31; H24 7.83 12.35 12.23; H25 6.80 11.58 11.01; H26 9.19 12.33 10.21; H27 8.67 10.67 9.80; H28 11.83 9.73 10.98; H29 10.60 9.58 9.70; H30 11.53 11.10 9.88; H31 11.44 11.18 12.84; H32 11.00 12.56 11.79; H33 9.88 11.98 13.04; O34 10.46 8.98 13.37; C35 10.45 8.01 14.37; C36 9.20 7.14 14.22; N37 8.08 8.03 13.85; C38 6.92 7.27 13.39; C39 7.69 8.90 14.97; H40 11.33 7.36 14.30; H41 10.48 8.47 15.37; H42 8.96 6.58 15.14; H43 9.33 6.44 13.40; H44 6.48 6.68 14.21; H45 7.22 6.60 12.59; H46 6.17 7.96 13.01; H47 6.88 9.55 14.64; H48 7.37 8.29 15.83; H49 8.53 9.52 15.27"}, {"state": "AlF₃", "formula": "AlF₃", "bonded_neighbours_Å": {"Al1": "F4 1.63, F3 1.63, F2 1.63"}, "bader_charges_e": {"Al1": 2.6, "F4": -0.87}}]}, "run_times": ["r²SCAN+rVV10 relaxation in our DFT code, with the learned potential PET-MAD choosing the steps, 15 runs (192 to 241 atoms): 95 to 221 s each on 16 vCPUs (AMD EPYC, AMD EPYC 9755, Intel Xeon).", "r²SCAN+rVV10 single point in our DFT code, with a search for lower electronic states, 15 runs (192 to 241 atoms): 101 to 361 s each on 16 vCPUs (AMD EPYC, AMD EPYC 9755, Intel Xeon, Intel Xeon 6975P-C).", "search for low forms with the learned potential PET-MAD and D3(BJ), 9 runs (192 to 241 atoms): 3,469 to 9,311 s each on 16 vCPUs (AMD EPYC).", "search for low forms with the learned potential PET-MAD and D3(BJ) (196 atoms): 4,768 s on 32 vCPUs (AMD EPYC).", "rev-vdW-DF2 single point in our DFT code, with a search for lower electronic states, 5 runs (192 to 241 atoms): 75 to 232 s each on 16 vCPUs (AMD EPYC, AMD EPYC 9755, Intel Xeon 6975P-C).", "RPBE single point in our DFT code, with a search for lower electronic states, 5 runs (192 to 241 atoms): 63 to 194 s each on 16 vCPUs (AMD EPYC, AMD EPYC 9755, Intel Xeon, Intel Xeon Platinum 8488C).", "HSE06-D3(BJ) single point in our DFT code, with a search for lower electronic states (196 atoms): 17 s on one H200.", "ωB97M-V single point in our DFT code, with a search for lower electronic states (196 atoms): 52 s on one H200.", "HSE06-D3(BJ) single point in our DFT code, with a search for lower electronic states, 2 runs (226 to 241 atoms): 23 to 24 s each on one H100.", "ωB97M-V single point in our DFT code, with a search for lower electronic states, 2 runs (226 to 241 atoms): 57 to 80 s each on one H100.", "search for a molecule's low forms with the learned potential OrbMol-v2, 4 runs (2 to 49 atoms): 16 to 427 s each on 8 vCPUs (AMD EPYC).", "r²SCAN+rVV10 relaxation of a molecule in our DFT code, with the learned potential OrbMol-v2 choosing the steps, 5 runs (2 to 49 atoms): 12 to 100 s each on 16 vCPUs (AMD EPYC, Intel Xeon).", "r²SCAN+rVV10 single point of a molecule in our DFT code, with a search for lower electronic states, 3 runs (2 to 17 atoms): 29 to 51 s each on 8 vCPUs (AMD EPYC).", "rev-vdW-DF2 single point of a molecule in our DFT code, with a search for lower electronic states, 3 runs (2 to 17 atoms): 18 to 31 s each on 8 vCPUs (AMD EPYC).", "RPBE single point of a molecule in our DFT code, with a search for lower electronic states, 3 runs (2 to 17 atoms): 9 to 18 s each on 8 vCPUs (AMD EPYC).", "HSE06-D3(BJ) single point of a molecule in our DFT code, with a search for lower electronic states (17 atoms): 17 s on one H200.", "ωB97M-V single point of a molecule in our DFT code, with a search for lower electronic states (17 atoms): 19 s on one H200.", "HSE06-D3(BJ) single point of a molecule in our DFT code, with a search for lower electronic states, 2 runs (2 to 4 atoms): 19 to 20 s each on 8 vCPUs (AMD EPYC).", "ωB97M-V single point of a molecule in our DFT code, with a search for lower electronic states, 2 runs (2 to 4 atoms): 63 to 66 s each on 8 vCPUs (AMD EPYC).", "HSE06-D3(BJ) single point in our DFT code, with a search for lower electronic states, 2 runs (192 atoms): 418 to 428 s each on 16 vCPUs (AMD EPYC).", "ωB97M-V single point in our DFT code, with a search for lower electronic states, 2 runs (192 atoms): 1,727 to 2,219 s each on 16 vCPUs (AMD EPYC).", "r²SCAN+rVV10 single point of a molecule in our DFT code, with a search for lower electronic states, 2 runs (49 atoms): 51 to 64 s each on 16 vCPUs (AMD EPYC).", "rev-vdW-DF2 single point of a molecule in our DFT code, with a search for lower electronic states (49 atoms): 60 s on 16 vCPUs (Intel Xeon).", "RPBE single point of a molecule in our DFT code, with a search for lower electronic states (49 atoms): 27 s on 16 vCPUs (AMD EPYC 9R45).", "HSE06-D3(BJ) single point of a molecule in our DFT code, with a search for lower electronic states (49 atoms): 129 s on 16 vCPUs (AMD EPYC).", "ωB97M-V single point of a molecule in our DFT code, with a search for lower electronic states (49 atoms): 201 s on 16 vCPUs (AMD EPYC).", "r²SCAN+rVV10 single point of the bulk crystal in our DFT code, with a search for lower electronic states (8 atoms): 4 s on 16 vCPUs (AMD EPYC).", "rev-vdW-DF2 single point of the bulk crystal in our DFT code, with a search for lower electronic states (8 atoms): 4 s on 16 vCPUs (AMD EPYC).", "RPBE single point of the bulk crystal in our DFT code, with a search for lower electronic states (8 atoms): 3 s on 16 vCPUs (AMD EPYC).", "HSE06-D3(BJ) single point of the bulk crystal in our DFT code, with a search for lower electronic states (8 atoms): 42 s on 16 vCPUs (AMD EPYC).", "ωB97M-V single point of the bulk crystal in our DFT code, with a search for lower electronic states (8 atoms): 23 s on one H200."]}